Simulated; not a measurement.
{"formula": "ScMnCu4Ga2", "space_group": "P4/mmm", "property": "Bader charges", "method": {"name": "r²SCAN, with Bader's analysis of the density", "program": "our DFT code", "known_error": "In our tests on over 100 crystals, our DFT code's and VASP's mean charges of an element differed by 0.01 e in the median, and by about 0.3 e at most, in perchlorates, where our DFT code's match a calculation with all the electrons."}, "notes": ["Sites are numbered by element in the order of the structure's list, and are given only where an element's atoms differ by 0.05 e or more.", "A Bader charge is not an oxidation state: in a salt it's usually smaller, and in an alloy it also counts how the atoms share the space.", "Our own script averages the atoms' charges, and gives any maximum of the density on a bond between two like atoms of a non-metal or metalloid to those atoms.", "Electrons between the atoms, as in an electride, count as an atom's unless the density has a maximum there.", "The remaining notes are on the crystal's structure and ground state.", "r²SCAN can give a metal moments that are too large, or that the real one lacks, and can choose the wrong order."], "values": {"mean_charges_e": {"Sc": 1.5, "Mn": 0.7, "Cu": -0.47, "Ga": -0.16}, "charges_of_unlike_sites_e": {"Ga1": -0.11, "Ga2": -0.22}, "mean_basin_volumes_Å3": {"Sc": 10.3, "Mn": 11.6, "Cu": 14.3, "Ga": 15.4}}, "structure": {"cell": {"a": 4.274, "c": 6.02}, "sites": [["Sc", "1a", 0, 0, 0], ["Mn", "1d", 0.5, 0.5, 0.5], ["Cu", "4i", 0, 0.5, 0.2643], ["Ga", "1b", 0, 0, 0.5], ["Ga", "1c", 0.5, 0.5, 0]], "relaxed_in": "r²SCAN", "starting_structure": "a calculated one from the Open Quantum Materials Database"}, "ground_state": {"method": "r²SCAN", "program": "our DFT code", "energy_above_hull_meV_per_atom": 58, "magnetic_order": "ferromagnetic"}, "run_times": {"this_property": ["Our DFT code, r²SCAN single point with Bader charges (8 atoms, 768 k-points, spin-polarised): 82 s on 4 vCPUs (AMD EPYC)."]}}